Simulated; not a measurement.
{"formula": "SrSc2S4", "space_group": "Pnma", "property": "point defect", "of": {"defect": "interstitial H"}, "method": {"name": "r²SCAN supercell at one k-point, searched from several starting structures in PBEsol, corrected for its size, and set against HSE06's band edges", "program": "VASP 6.6.1, with our DFT code for the band edges and the permittivity, and pydefect 0.10.1 for the correction", "known_error": "Hydrogen's levels were 0.07 eV from measured ones on average in eight semiconductors; formation energies were 0.5 eV off for Schottky and Frenkel pairs, nearly all in halides, and a like calculation of neutral oxygen vacancies was 0.8 eV off."}, "notes": ["Charges from +1 to −1 were calculated, in a supercell of 84 atoms whose images lie 11.4 Å apart. There, at one mean-value k-point, away from Γ, VASP relaxed eleven defect structures with PBEsol, and then, with r²SCAN, the best at each charge that the defect held. A relaxation stops, often at its first step in the second functional, once it is predicted to gain under 4 meV more in the first or 8 meV in the second, and that gain is counted. One that runs out of steps may have up to 50 meV left. The size correction (after Kumagai and Oba) uses a static permittivity of 15.1 to 18.8 by axis.", "H₂ is taken as no richer than at 1000 K and 1 bar, and all else is at 0 K. Steam and hydrogen's other gaseous compounds are counted only as solids at 0 K, so in a crystal that hydrogen reduces easily the true formation energy is higher.", "Only its likeliest places were calculated, so a lower one may have been missed. Only the nearest neighbours are listed, so longer bonds may be left out.", "The remaining notes are on the crystal's structure and ground state.", "The gap in r²SCAN is typically 20 to 30% too narrow, by our tests."], "values": {"host_band_gap_eV": 2.33, "stable_charges": [1, -1], "transition_levels": [{"charges": "+1/-1", "above_valence_band_eV": 1.88, "below_conduction_band_eV": 0.45}], "formation_energy_with_fermi_level_at_valence_band_top_eV": {"+1": 0.23, "-1": 3.99}, "formation_energy_with_fermi_level_in_mid_gap_eV": 1.4, "growth_for_these_energies": {"favours_the_defect": "most", "chemical_potentials_from_elements_at_0_K_eV": {"H": -0.71}, "in_equilibrium_with": ["H₂ gas at 1000 K and 1 bar"]}}, "structure": {"cell": {"a": 11.692, "b": 3.793, "c": 13.707}, "sites": [["Sr", "4c", 0.2392, 0.25, 0.1661], ["Sc", "4c", 0.0598, 0.25, 0.3903], ["Sc", "4c", 0.0811, 0.25, 0.9014], ["S", "4c", 0.0863, 0.25, 0.5747], ["S", "4c", 0.2964, 0.25, 0.8398], ["S", "4c", 0.3777, 0.25, 0.5269], ["S", "4c", 0.4721, 0.25, 0.2844]], "relaxed_in": "r²SCAN", "starting_structure": "a measured one from the Crystallography Open Database"}, "ground_state": {"method": "r²SCAN", "program": "our DFT code", "energy_above_hull_meV_per_atom": 0, "magnetic_order": "none"}, "notes_on_the_results": {"notes": ["Aligned by the mean electrostatic potential, HSE06's valence-band top lies 0.34 eV below r²SCAN's, and its conduction-band bottom 0.26 eV above r²SCAN's, whose gap is 1.73 eV with the supercell's settings. Unless it is said below, a deep level stays put while those edges move, so its depth changes by that edge's shift.", "The level (+1/−1) takes more than one electron at once (negative U), and there the charge 0 lies 0.42 eV higher by a hydrogen-like estimate.", "At a charge of +1, it has 1 S at 1.37 Å. At a charge of −1, it has 2 Sc at 1.91 Å."]}, "run_times": {"this_property": ["Our DFT code, r²SCAN single point (28 atoms, 20 k-points): 49 s on 4 vCPUs (Intel Xeon Platinum 8259CL).", "Our DFT code, HSE06 single point with band energies (28 atoms, 24 k-points, bands at 2 k-points): 4.1 min on 32 vCPUs (AMD EPYC).", "Our DFT code, r²SCAN single point with band energies (28 atoms, 48 k-points, bands at 4 k-points): 11 s on 16 vCPUs (AMD EPYC).", "Our DFT code, r²SCAN DFPT Γ-point phonons, permittivity and Born charges with their ground state (28 atoms, 24 k-points, further k-points of its own for the field's response): 2.6 min on 16 vCPUs (AMD EPYC).", "pydefect, finite-size charge corrections, 11 runs: 2 s each on 4 vCPUs, summing to 22 s.", "Its runs, timed or not, include those on the perfect crystal, and any on an element, but not those behind its hull of competing phases."]}}